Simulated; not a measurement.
{"formula": "Nb2P4O15", "space_group": "P2_1", "property": "point defect", "of": {"defect": "W on Nb's site", "site": ["Nb", "2a", 0.2158, 0.9766, 0.8975]}, "method": {"name": "r²SCAN supercell at one k-point, searched from several starting structures in PBEsol, relaxed in VASP, given its energies by single points in our DFT code, corrected for its size, and set against HSE06's band edges", "program": "VASP 6.6.1 for the supercells' structures, with our DFT code for their energies, our DFT code for the band edges and the permittivity, and pydefect 0.10.1 for the correction", "known_error": "Twenty donors' levels were 0.15 eV from measured ones on average, but the seven deeper than 0.1 eV were 0.4 off and the worst 1.4; formation energies were 0.5 eV off for Schottky and Frenkel pairs, nearly all in halides, and a like calculation of neutral oxygen vacancies was 0.8 eV off. All those tests but the oxygen vacancies' had VASP's energies for the supercells, and not our DFT code's. The cells weren't relaxed again in our DFT code, which would usually change the energies only slightly. A capture's relaxation and emission peak are more sensitive to that."}, "notes": ["Only the nearest neighbours are listed, so longer bonds may be left out. In such a compound of Nb, HSE06's gap may be too wide as well as too narrow, and the levels' depths err with it. The edges' error also passes into the formation energies of charged states, and of those with a shallow or localised carrier.", "Spin–orbit coupling is left out, though it is strong in the 5d shell of W, so any level or spin that involves that shell is less sure.", "The remaining notes are on the crystal's structure and ground state.", "In a wide-gap oxide of Ti, V, Nb, Ta, Mo or W, the gap in r²SCAN is typically 0 to 15% below the measured edge of absorption, by our tests."], "caution": "Some of these results are doubtful; see the notes after them.", "structure": {"cell": {"a": 8.435, "b": 6.649, "c": 10.951, "beta": 105.79}, "sites": [["Nb", "2a", 0.1961, 0, 0.4017], ["Nb", "2a", 0.2158, 0.9766, 0.8975], ["P", "2a", 0.1732, 0.6731, 0.1432], ["P", "2a", 0.1901, 0.2971, 0.6577], ["P", "2a", 0.413, 0.6149, 0.6113], ["P", "2a", 0.4163, 0.3512, 0.1456], ["O", "2a", 0.0153, 0.5566, 0.094], ["O", "2a", 0.0355, 0.4152, 0.5983], ["O", "2a", 0.1606, 0.2149, 0.3159], ["O", "2a", 0.1707, 0.809, 0.7769], ["O", "2a", 0.1735, 0.809, 0.2534], ["O", "2a", 0.1993, 0.2271, 0.7909], ["O", "2a", 0.2193, 0.1273, 0.5739], ["O", "2a", 0.2218, 0.7826, 0.0376], ["O", "2a", 0.2815, 0.7108, 0.5113], ["O", "2a", 0.3089, 0.1986, 0.0661], ["O", "2a", 0.319, 0.5193, 0.1975], ["O", "2a", 0.3451, 0.4425, 0.6823], ["O", "2a", 0.4463, 0.0215, 0.4294], ["O", "2a", 0.464, 0.957, 0.9143], ["O", "2a", 0.4818, 0.7692, 0.7213]], "relaxed_in": "r²SCAN", "starting_structure": "a calculated one from the Materials Project"}, "values": {"host_band_gap_eV": 5.34, "stable_charges": [1, 0], "further_charges_may_be_stable": true, "transition_levels": [{"charges": "+1/0", "above_valence_band_eV": 3.66, "below_conduction_band_eV": 1.68}], "formation_energy_with_fermi_level_at_valence_band_top_eV": {"+1": -3.6, "0": 0.06}, "formation_energy_with_fermi_level_in_mid_gap_eV": -0.93, "growth_for_these_energies": {"favours_the_defect": "most", "chemical_potentials_from_elements_at_0_K_eV": {"W": -2.48, "Nb": -5.25}, "in_equilibrium_with": ["the phases into which the crystal would decompose, in its place", "solid P₂O₅ from the Materials Project", "solid Nb₅O₂(PO₄)₇", "solid Nb₂(PO₄)₃ from the Materials Project", "solid WO(P₂O₇) from the Materials Project"]}, "unpaired_electrons": {"+1": 0, "0": 1}, "capture_of_a_carrier": {"charge_before": 0, "captures": "hole", "zero_phonon_line_eV": 3.66, "relaxation_energy_eV": 0.96, "mean_phonon_energy_meV": 114, "huang_rhys_factor": 8.4, "classical_barrier_to_nonradiative_capture_eV": 1.91, "emission_peak_if_radiative_eV": 2.7, "emission_width_at_300_K_eV": 0.79}}, "ground_state": {"method": "r²SCAN", "program": "our DFT code", "energy_above_hull_meV_per_atom": 15, "magnetic_order": "none"}, "notes_on_the_results": {"notes": ["Charges from +1 to −1 were calculated, in a supercell of 84 atoms whose images lie 10.7 Å apart. There, at one mean-value k-point, away from Γ, VASP relaxed twelve defect structures with PBEsol, and then, with r²SCAN, the best at each charge that the defect held. A relaxation stops, often at its first step in the second functional, once it is predicted to gain under 4 meV more in the first or 8 meV in the second, and that gain is counted. One that runs out of steps may have up to 50 meV left. The size correction (after Kumagai and Oba) uses a static permittivity of 6.6 to 8.3 by axis. Of three sites it is on the one that is lowest at a charge of +1, by 0.06 and 0.06 eV in PBEsol. Its other charges were started only there, and on another site its levels may differ. Of the four sites that Nb has, only three were calculated.", "Aligned by the mean electrostatic potential, HSE06's valence-band top lies 0.81 eV below r²SCAN's, and its conduction-band bottom 0.46 eV above r²SCAN's, whose gap is 4.08 eV with the supercell's settings. Unless it is said below, a deep level stays put while those edges move, so its depth changes by that edge's shift.", "The formation energies and levels are from single points in our DFT code with r²SCAN, at the same k-point, on the structures that VASP relaxed: the perfect cell's and the defect's at charges of +1, 0 and −1. The elements' energies are our DFT code's too, as the chemical potentials are. The structures, the spins, the orbitals that decide which states count and the relaxation that follows a capture are VASP's. So are r²SCAN's own gap and band edges above, and the energy by which the perfect crystal traps a carrier, which therefore compares only roughly with the energies here.", "At a charge of +1, it has 5 O at 1.68 to 1.96 Å, where Nb had 5 O at 1.69 to 2.06 Å. At a charge of 0, with one unpaired electron and 81% of the atoms' spin on one W, it has 5 O at 1.68 to 2.06 Å, where Nb had 5 O at 1.69 to 2.06 Å.", "These energies put the crystal 15 meV per atom above its competing phases of other formulas, which is within the functional's error, so it is taken as level with them, which narrows the chemical potentials' range or fixes them.", "At a charge of 0 the defect can capture a hole from the valence-band top, which frees 3.66 eV. The atoms then move, by 1.6 amu^½ Å in mass-weighted distance, and give 0.96 eV to phonons, so the emission peaks at 2.70 eV. Of that relaxation, 0.39 eV is the correction for the cell's size, mostly for the ions' polarisation beyond it. The motion and its forces are only those within the cell. By the forces that set off that motion, the phonons' mean energy is 114 meV, and so the Huang–Rhys factor is 8.4. That makes the band 0.78 eV wide at half its height in the cold, and 0.79 eV at 300 K. The two states' parabolas cross 1.9 eV up, which is the classical barrier to capture without light. Any error in HSE06's gap passes into these energies. Stiff modes rule the phonons' mean energy, so the Huang–Rhys factor is a lower bound. This isn't the light of a transition within W's own d or f shells, which wasn't calculated. The hole is taken from its band's edge, though by this method it first traps itself in this crystal, by 1.08 eV, which would lower the zero-phonon line by as much. In our tests in GaN, this method's emission peaks were 0.15 to 0.9 eV too low.", "Where W has a partly filled d or f shell, its levels are less sure, since r²SCAN misplaces such a shell. At a charge of −1 the extra electrons spread widely from each of the search's usual starting structures that settled in PBEsol, whose conduction band lies too low. So four distorted starting structures were relaxed again at a k-point where that band lies 0.07 eV higher. None gave a settled structure with those electrons localised in the gap. A DX centre isn't ruled out.", "These numbers aren't settled, and are only for information. With the Fermi level at the valence-band top, the formation energy came out at 6.36 eV at a charge of −1.", "O₂ is taken as no richer than at 1000 K and 1 bar, and all else is at 0 K. With the Fermi level less than 3.60 eV above the valence-band top its energy is below zero, so it would form until it had pushed the Fermi level back.", "The remaining notes are on the crystal's structure and ground state.", "The crystal's relaxation began in space group P1 with 42 atoms in the primitive cell, and ended within 0.03 Å of the higher symmetry of space group P2_1."]}, "run_times": {"this_property": ["Our DFT code, r²SCAN single point, 2 runs (42 atoms): 22 s (18 k-points) and 73 s (72 k-points) on 16 vCPUs (Intel Xeon).", "Our DFT code, HSE06 single point with band energies (42 atoms, 12 k-points, bands at 1 k-point): 7.6 min on 16 vCPUs (Intel Xeon).", "Our DFT code, r²SCAN single point with band energies (42 atoms, 45 k-points, bands at 4 k-points): 46 s on 16 vCPUs (Intel Xeon).", "Our DFT code, r²SCAN DFPT Γ-point phonons, permittivity and Born charges with their ground state (42 atoms, 18 k-points, further k-points of its own for the field's response): 4.5 min on 16 vCPUs (AMD EPYC).", "pydefect, finite-size charge corrections, 14 runs: 1 to 5 s each on 4 vCPUs, summing to 32 s.", "Our DFT code, r²SCAN single point, 4 runs (84 atoms, 1 k-point): from 36 s (charged cell) to 2.3 min (spin-polarised) on 4 vCPUs (Intel Xeon), summing to 5.7 min.", "Its runs, timed or not, include those on the perfect crystal, and any on an element, but not those behind its hull of competing phases."]}}